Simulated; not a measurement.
{"formula": "BaMg2Sb2", "space_group": "P-3m1", "property": "Seebeck coefficient against doping and temperature", "of": {"carriers": "electrons"}, "method": {"name": "Boltzmann equation at a constant relaxation time, on r²SCAN's bands with spin–orbit coupling and without rVV10", "program": "The DFT code and BoltzTraP2 26.3.1", "known_error": "In our tests on 18 doped crystals with gaps under 1 eV in r²SCAN, it missed 76 measured coefficients by 24 μV/K in the median, and nine in ten by under 100. Our checks add no k-points between the lines that a note describes, so a value can occasionally be off by several times what they show, above all where many bands cross near an edge, as in a supercell."}, "notes": ["Each mass is that of one parabolic band with as many electrons and the same conductivity or Seebeck coefficient. Those are of the electrons alone, and count the undoped crystal's own among them.", "The values without an axis are for grains of all orientations side by side.", "While one sign of carrier conducts, the coefficient depends on how the relaxation time changes with energy, and not on its length. The second set of values has scattering in proportion to the density of states, which in doped crystals missed measurements by more, nearly always falling short, and sometimes had the wrong sign.", "The highest power factor is sought among the dopings of 10¹⁷ to 10²¹ per cm³ that give the coefficient the carriers' own sign, and leave the Fermi level within 0.5 eV of the gap.", "Doping only moves the Fermi level in the static crystal's bands, which is crude at 10²¹ per cm³. Phonon drag and polarons are left out, and whether the crystal can be so doped or so heated isn't calculated.", "The remaining notes are on the crystal's structure and ground state.", "Without spin–orbit coupling, a narrow gap in r²SCAN+rVV10 of a compound of Sb, Te, Hg or Tl can be too wide as well as too narrow.", "With spin–orbit coupling a gap in r²SCAN+rVV10 is usually too narrow, so it needn't be nearer the real one than the gap without."], "caution": "Some of these results are doubtful; see the notes after them.", "values": {"net_doping_per_cm3": [1e+18, 1e+19, 1e+20, 1e+21], "seebeck_coefficient_microvolt_per_K": {"300 K": [-524, -328, -148, -39], "600 K": [-616, -419, -227, -74], "900 K": [-618, -469, -275, -103]}, "seebeck_coefficient_with_scattering_by_density_of_states_microvolt_per_K": {"300 K": [-475, -280, -106, -26], "600 K": [-564, -366, -178, -51], "900 K": [-512, -418, -227, -76]}, "seebeck_coefficient_by_axis_microvolt_per_K": {"a": {"300 K": [-525, -328, -148, -41], "600 K": [-618, -420, -229, -76], "900 K": [-633, -472, -277, -105]}, "c": {"300 K": [-518, -321, -140, -2], "600 K": [-595, -397, -202, -22], "900 K": [-406, -430, -236, -47]}}, "conductivity_over_relaxation_time_1e18_per_ohm_m_s": {"300 K": [0.077, 0.77, 7.5, 60], "600 K": [0.072, 0.71, 7.0, 59], "900 K": [0.071, 0.66, 6.5, 56]}, "conductivity_over_relaxation_time_by_axis_1e18_per_ohm_m_s": {"a": {"300 K": [0.11, 1.1, 10, 87], "600 K": [0.1, 1.0, 9.9, 85], "900 K": [0.1, 0.94, 9.3, 82]}, "c": {"300 K": [0.016, 0.16, 1.5, 7.6], "600 K": [0.014, 0.13, 1.3, 6.8], "900 K": [0.013, 0.11, 1.0, 6.0]}}, "undoped_seebeck_coefficient_microvolt_per_K": {"600 K": -138, "900 K": -115}, "undoped_seebeck_coefficient_with_scattering_by_density_of_states_microvolt_per_K": {"600 K": 358, "900 K": 194}, "undoped_seebeck_coefficient_by_axis_microvolt_per_K": {"a": {"600 K": -288, "900 K": -233}, "c": {"600 K": 597, "900 K": 470}}, "undoped_conductivity_over_relaxation_time_1e18_per_ohm_m_s": {"600 K": 0.00052, "900 K": 0.024}, "undoped_conductivity_over_relaxation_time_by_axis_1e18_per_ohm_m_s": {"a": {"600 K": 0.00065, "900 K": 0.03}, "c": {"600 K": 0.00026, "900 K": 0.012}}, "undoped_carriers_of_each_sign_per_cm3": {"600 K": 4000000000000000.0, "900 K": 2e+17}, "fermi_level_above_the_conduction_band_bottom_eV": {"300 K": [-0.09, -0.03, 0.05, 0.25], "600 K": [-0.24, -0.12, 0.01, 0.24], "900 K": [-0.41, -0.24, -0.05, 0.23]}, "conductivity_mass_in_electron_masses": {"300 K": [0.36, 0.37, 0.38, 0.47], "600 K": [0.39, 0.39, 0.4, 0.48], "900 K": [0.42, 0.43, 0.43, 0.5]}, "seebeck_mass_in_electron_masses": {"300 K": [1.3, 1.3, 1.3, 1.3], "600 K": [1.3, 1.3, 1.3, 1.3], "900 K": [1.3, 1.3, 1.3, 1.2]}, "highest_power_factor_over_relaxation_time_1e10_W_per_m_K2_s": {"300 K": 16, "600 K": 43, "900 K": 68}, "doping_at_that_power_factor_per_cm3": {"300 K": 1e+20, "600 K": 3e+20, "900 K": 4e+20}, "seebeck_coefficient_at_that_power_factor_microvolt_per_K": {"300 K": -133, "600 K": -147, "900 K": -158}, "gap_of_these_bands_eV": 0.99}, "structure": {"cell": {"a": 4.773, "c": 8.145}, "sites": [["Ba", "1a", 0, 0, 0], ["Mg", "2d", "1/3", "2/3", 0.3764], ["Sb", "2d", "1/3", "2/3", 0.7316]], "relaxed_in": "r²SCAN+rVV10", "starting_structure": "a measured one from the Crystallography Open Database"}, "ground_state": {"method": "r²SCAN+rVV10", "program": "dft", "energy_above_hull_meV_per_atom": 0, "magnetic_order": "none"}, "notes_on_the_results": {"notes": ["The undoped crystal's own electrons and holes change the coefficient by 10 μV/K or more up to 10¹⁸ per cm³ at 900 K, and the second set's often at heavier doping and lower temperature too. Those values hang on the gap, and on giving electrons and holes the same relaxation time. r²SCAN usually makes a gap too narrow. HSE06 gives these bands a gap of 1.14 eV.", "The bands have a gap of 0.99 eV, against a gap of 1.19 eV without spin–orbit coupling.", "Within 0.3 eV of their bottom, the conduction bands have minima at M (3 valleys). Valleys with a barrier of under 15 meV between them count as one. Where two bands cross, the interpolation can make the crossing look like a valley.", "The sums count the calculated bands' states within 1.2 eV of the band edges, with BoltzTraP2's limit on the Fermi function's argument (fd._FD_XMAX) set to 60. For the second set, our script finds the mean squared velocity at each energy in bins of 0.005 meV, on up to eight randomly shifted k-meshes.", "BoltzTraP2 interpolated the bands from 1,648 k-points that symmetry leaves distinct, and misses further points near the edges by about 1 meV. The crystal's lattice planes lie up to 8.1 Å apart, so each k-point near a band edge was put on a line of 16 across the zone, at right angles to those planes. As a check, the sums were repeated with lines of half as many, and with a Fourier series that is smoother from one line to the next, each time with other random shifts. That changes the given tables of Seebeck coefficients and conductivities by 1% or less, with a coefficient's size taken as at least 86 μV/K and at most 500.", "The undoped values hang on the gap, and the coefficient above all on the assumption that electrons and holes have the same relaxation time. At 600 and 900 K the two sets disagree even in its sign, so the bands alone don't settle it. At 600 K they hold only for a perfect crystal, since a real one's defects can outnumber so few carriers. At 300 K so few carriers cross the gap that they aren't given.", "The remaining notes are on the crystal's structure and ground state.", "Learned potentials relaxed some other structures of this formula and put them higher, and DFT didn't calculate them, so one may still be lower."]}, "run_times": {"this_property": ["r²SCAN single point, 2 runs (5 atoms): 6 s (75 k-points) and 9 s (288 k-points) on 4 vCPUs.", "r²SCAN single point with band energies, 3 runs (5 atoms, 75 k-points): from 7 s (bands at 18 k-points) to 12 s (bands at 68 k-points) on 4 vCPUs (AMD EPYC), summing to 30 s.", "r²SCAN+SOC single point with band energies, 4 runs (5 atoms, 75 k-points): from 9 s (bands at 38 k-points) to 20 s (bands at 213 k-points) on 16 vCPUs (AMD EPYC), summing to 56 s.", "r²SCAN+SOC single point with band energies, 5 runs (5 atoms, 75 k-points): from 2.1 min (bands at 247 k-points) to 2.9 min (bands at 246 k-points) on 4 vCPUs (Intel Xeon), summing to 12 min.", "BoltzTraP2, band interpolation and Boltzmann transport, 3 runs (5 atoms, 6 bands): from 34 s to 72 s (both of those: 1,648 irreducible k-points) on 4 vCPUs (AMD EPYC), summing to 2.5 min.", "BoltzTraP2, band interpolation and search for valleys (5 atoms, 6 bands, 421 irreducible k-points): 16 s on 4 vCPUs (AMD EPYC).", "Together these used 78 vCPU-minutes."]}}